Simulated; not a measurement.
{"formula": "Cs3GeS3", "space_group": "C2/m", "property": "refractive index and optical absorption", "method": {"name": "r²SCAN+rVV10 by independent particles, moved to HSE06's gap, without excitons, local fields, phonons or spin–orbit coupling", "program": "dft", "known_error": "In our tests on 54 crystals with direct gaps over 1.2 eV, it missed the refractive index measured below the gap by 3% on average, while Abbe numbers were about a quarter too high, and absorption near the edge was often only half the measured."}, "notes": ["The onsets share the error of HSE06's gap. In our tests on 150 semiconductors to which it gave 1 to 4 eV, HSE06 missed the measured gap by 0.3 eV on average, and was up to about 1 eV too narrow in ionic ones.", "Coordinates of k are in the reciprocal axes of the conventional cell.", "The remaining notes are on the crystal's structure and ground state.", "The gap in r²SCAN+rVV10 is typically 20 to 30% too narrow, by our tests."], "values": {"refractive_index_at_long_wavelengths": 2.0, "electronic_permittivity": 4.02, "refractive_index_at_589_nm": 2.09, "refractive_index_at_589_nm_by_polarisation": {"at 27° from a": 2.08, "along b": 2.09, "at 52° from c": 2.11}, "birefringence_at_long_wavelengths": 0.012, "birefringence_at_589_nm": 0.039, "abbe_number": 14, "onset_of_direct_absorption_at_1_per_μm_eV": 3.22, "onset_above_band_gap_eV": 0.12, "onset_of_direct_absorption_at_10_per_μm_eV": 3.41, "direct_absorption_at_589_nm_per_μm": 0, "efficiency_of_an_ideal_solar_cell_0.5_μm_thick_by_direct_absorption_percent": 2.6}, "structure": {"cell": {"a": 9.297, "b": 13.326, "c": 8.602, "beta": 115.08}, "sites": [["Cs", "4e", 0.25, 0.25, 0], ["Cs", "4h", 0, 0.1711, 0.5], ["Cs", "4i", 0.2721, 0, 0.3145], ["Ge", "4i", 0.3881, 0, 0.8507], ["S", "4i", 0.1509, 0, 0.8603], ["S", "8j", 0.0919, 0.363, 0.2893]], "relaxed_in": "r²SCAN+rVV10", "starting_structure": "a guess, made by putting other elements into another crystal's structure, and relaxing or resizing it with learned potentials"}, "ground_state": {"method": "r²SCAN+rVV10", "program": "dft", "energy_above_hull_meV_per_atom": 0, "magnetic_order": "none"}, "notes_on_the_results": {"notes": ["Every transition is moved up by 0.61 eV, which makes the least direct gap 3.22 eV, as in HSE06. The band gap in HSE06 is 3.10 eV, and without phonons nothing is absorbed between the two.", "The transition across r²SCAN+rVV10's least direct gap, at a point near k = (0.43, 0, 0.22), is allowed: its Kane energy 2|p|²/m is 1.30 eV, as a mean over polarisations.", "Some polarisation reaches 1 per μm at 3.22 eV, and at 3.83 eV all of them do, a spread of 0.61 eV. The first polarisation lies at 39° from c and the last at 25° from a, 79° apart.", "Up to 10 eV, the mean ε₂, smoothed by 0.1 eV, has peaks of 1.7 at 3.6 eV, 5.6 at 6.2 eV and 5.5 at 7.4 eV.", "Sunlight (AM1.5G) offers 1.4 mA/cm² above the band gap of 3.10 eV, of which a film 500 nm thick on a mirror, with no reflection at its front, absorbs 1.0 by direct transitions. With only the radiative loss of a perfect absorber with that gap, a film's efficiency would be 2.6%."]}, "run_times": {"this_property": ["HSE06 single point with band energies (14 atoms, 3×3×3 k-mesh, bands at 8 k-points): 21 s on 16 vCPUs (AMD EPYC).", "r²SCAN+rVV10 single point with independent-particle optics (14 atoms, 36 k-points, 18-point k-mesh for the optics, 142 bands, k·p interpolation between the k-points): 90 s on 4 vCPUs (Intel Xeon).", "r²SCAN+rVV10 single point with independent-particle optics (14 atoms, 36 k-points, 1 k-point for the optics, 34 empty bands): 57 s on 4 vCPUs (Intel Xeon).", "Together these used 15 vCPU-minutes."]}}